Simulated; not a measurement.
{"formula": "Ba2YO4", "space_group": "I4/mmm", "property": "magnetic moments under pressure", "method": {"name": "r²SCAN, from cells of slightly less and more volume with the shape and atoms relaxed, at 0 K", "program": "dft", "known_error": "In our tests of r²SCAN on three strongly magnetic metals, the net moment's fall with pressure was within 12% of the measured one in two of them, but three times too small in YFe₂, and in 29 crystals whose d ln m/d ln V was 1 or more, another meta-GGA found no magnetic order in half, and typically differed by a factor of two in the rest."}, "notes": ["The remaining notes are on the crystal's structure and ground state.", "r²SCAN can give a metal moments that are too large, or that the real one lacks, and can choose the wrong order."], "caution": "The crystal's structure or ground state is in some doubt; see the notes after the results.", "values": {"log_moment_slope_with_log_volume": 0.17, "hydrostatic_bulk_modulus_GPa": 89.1}, "structure": {"cell": {"a": 4.39, "c": 13.344}, "sites": [["Ba", "4e", 0, 0, 0.3578], ["Y", "2a", 0, 0, 0], ["O", "4c", 0, 0.5, 0], ["O", "4e", 0, 0, 0.1688]], "relaxed_in": "r²SCAN", "starting_structure": "a calculated one from the Alexandria database"}, "ground_state": {"method": "r²SCAN", "program": "dft", "energy_above_hull_meV_per_atom": 117, "magnetic_order": "ferromagnetic"}, "notes_on_the_results": {"notes": ["With 2% less and more volume (steps of 0.02 in ln V), and the shape and atoms relaxed, in the same magnetic order, the pressure changes by +1.86 and −1.71 GPa, which is a bulk modulus of 89.1 GPa. Each 1% of volume changes a by 0.36% and c by 0.28%.", "The integral of the spin density's size, which is 0.17 μB per atom, changes by −0.33% when squeezed and by +0.35% when stretched, so d ln m/d ln V is 0.17. The net moment doesn't change.", "The remaining notes are on the crystal's structure and ground state.", "The crystal's carriers and moments are those of holes in its anions' p bands. A functional without exact exchange spreads such holes too far, and so can a hybrid on the same symmetric structure. A real crystal would probably trap them, on single anions or in bonds between two, and not be a magnetic metal."]}, "run_times": {"this_property": ["r²SCAN relaxation in a fixed cell, 5 runs (7 atoms, 800 k-points, spin-polarised): from 14 s (1 step) to 19 s (4 steps) on 16 vCPUs (AMD EPYC), summing to 81 s."]}}